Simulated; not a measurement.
{"formula": "TaHPo2", "space_group": "R3m", "property": "orbital make-up of the electronic states", "method": {"name": "r²SCAN+rVV10, with Löwdin's projections of the states", "program": "our DFT code", "known_error": "In our tests on 61 crystals, our DFT code and VASP agreed within 0.05 eV on a centre and 1 point on a share nine times in ten, but another choice of orbitals often changes a share by 10 to 60% of itself, and typically moves a centre by 0.1 eV, or by 0.3 for an early metal's d and 0.7 for a metal's p."}, "notes": ["Our DFT code projects the states on free atoms' orbitals, made orthogonal by Löwdin's method, and our own script averages over energy, so counts and shares are approximate.", "A shell's centre is the mean energy of the middle 80% of its filled states, over all its element's atoms, and its marks are the means around their 10% and 90% points. Its count includes its share of the bonds, so a formally empty shell has one too.", "Energies are from the valence-band top, and states are counted down to −12 eV, or −17 for Ta 5d and Po 6p. A shell may have gaps between its marks, so its centre is a mean and needn't be a level. Weight in a distant band can pull a mark far out, and the centre too.", "The shares of the highest filled and the lowest empty state are means over any states that are degenerate with them. Those within 0.3 eV can differ, since a flatter band nearby can outweigh that state.", "The rest of the states lies in shells that aren't named, such as most elements' outer s, or in no orbital, as between the atoms. Most metals' empty p shells aren't projected on, so their neighbours' counts and shares take in part of that weight.", "These states are calculated without spin–orbit coupling, which would split Po 6p and Ta 5d.", "The remaining notes are on the crystal's structure and ground state.", "Nearly all the compounds of Po from which the hull is built are copies of like elements' compounds, so a missing competing phase is likelier than usual.", "Without spin–orbit coupling, the gap in r²SCAN+rVV10 of a compound of Pb, Bi or Po can be far wider than the real one, as it is in PbTe and Bi₂Te₃.", "With spin–orbit coupling a gap in r²SCAN+rVV10 is usually too narrow, so it needn't be nearer the real one than the gap without."], "structure": {"cell": {"a": 3.674, "c": 22.647}, "sites": [["Ta", "3a", 0, 0, 0], ["H", "3a", 0, 0, 0.3331], ["Po", "3a", 0, 0, 0.5782], ["Po", "3a", 0, 0, 0.7549]], "relaxed_in": "r²SCAN+rVV10", "starting_structure": "a guess, made by putting other elements into another crystal's structure, with its cell estimated from like compounds, by learned potentials and a fit to DFT's volumes"}, "values": {"filled_shells": {"Ta 5d": {"electrons_per_atom": 4.0, "centre_eV": -2.57, "lower_mark_eV": -7.2, "upper_mark_eV": -0.6}, "H 1s": {"electrons_per_atom": 1.1, "centre_eV": -5.73, "lower_mark_eV": -6.8, "upper_mark_eV": -2.5}, "Po 6p": {"electrons_per_atom": 4.1, "centre_eV": -2.55, "lower_mark_eV": -5.1, "upper_mark_eV": -0.6}}, "shares_within_0.3_eV_of_the_valence_band_top_percent": {"Po 6p": 60, "Ta 5d": 36, "the rest": 3}, "shares_within_0.3_eV_of_the_conduction_band_bottom_percent": {"Ta 5d": 62, "Po 6p": 29, "H 1s": 1, "the rest": 8}, "shares_of_the_highest_filled_state_percent": {"Ta 5d": 70, "Po 6p": 29, "the rest": 1}, "shares_of_the_lowest_empty_state_percent": {"Ta 5d": 65, "Po 6p": 28, "the rest": 7}}, "ground_state": {"method": "r²SCAN+rVV10", "program": "our DFT code", "energy_above_hull_meV_per_atom": 0, "magnetic_order": "none"}, "run_times": {"this_property": ["Our DFT code, r²SCAN+rVV10 single point with density of states (4 atoms, 8×8×8 k-mesh, 18×18×18 k-mesh for the density of states): 24 s on 16 vCPUs (Intel Xeon)."]}}